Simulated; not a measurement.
{"formula": "Sr3LaBi4Cu2O12", "space_group": "P1", "property": "magnetic ground state among collinear orders", "method": {"name": "r²SCAN+U+rVV10 (U = 3 eV on Cu)", "program": "dft", "known_error": "It can choose the wrong order, or give one to a crystal that really has none, and on three antiferromagnets of divalent Cu in our tests, r²SCAN with a U made the strongest coupling 1.3 to 1.9 times the measured one. Its competing phases and elements may have used any of our builds. Put on one zero, their energies agreed within 0.13 meV per atom in nine of ten, but about one magnetic run in fifty ended in another state."}, "notes": ["The moments are spins alone, and a site's is that within a sphere whose radius is about 0.4 of its atom's shortest bond.", "A label such as Cu1 counts that element's sites, in the structure's order.", "The values with spin–orbit coupling rest on a further run, with no atom moved and the spins started along c. All the others leave it out.", "The polarisation is averaged over about 0.1 eV."], "caution": "Some of these results are doubtful; see the notes after them.", "structure": {"cell": {"a": 5.312, "b": 5.362, "c": 12.302, "alpha": 91.53, "beta": 99.94, "gamma": 89.89}, "sites": [["Sr", "1a", 0, 0, 0], ["Sr", "1a", 0.1145, 0.0214, 0.291], ["Sr", "1a", 0.4976, 0.4997, 0.9944], ["La", "1a", 0.611, 0.5138, 0.2817], ["Bi", "1a", 0.2403, 0.5515, 0.5228], ["Bi", "1a", 0.3741, 0.019, 0.7701], ["Bi", "1a", 0.7386, 0.0183, 0.5252], ["Bi", "1a", 0.8757, 0.5188, 0.7698], ["Cu", "1a", 0.0558, 0.5094, 0.1415], ["Cu", "1a", 0.5558, 0.0086, 0.1416], ["O", "1a", 0.1372, 0.5004, 0.3548], ["O", "1a", 0.131, 0.9382, 0.5093], ["O", "1a", 0.3135, 0.2644, 0.1484], ["O", "1a", 0.313, 0.7569, 0.1526], ["O", "1a", 0.4732, 0.4267, 0.7812], ["O", "1a", 0.4782, 0.9907, 0.9389], ["O", "1a", 0.636, 0.0617, 0.3573], ["O", "1a", 0.6378, 0.6267, 0.5027], ["O", "1a", 0.8054, 0.2624, 0.1479], ["O", "1a", 0.8056, 0.7552, 0.1522], ["O", "1a", 0.9678, 0.9265, 0.7804], ["O", "1a", 0.9814, 0.4924, 0.9383]], "relaxed_in": "r²SCAN+U+rVV10 (U = 3 eV on Cu)", "starting_structure": "a calculated one from the Alexandria database"}, "values": {"magnetic_order": "ferrimagnetic", "kind_of_order_is_decided_in_this_method": false, "net_moment_μB_per_formula_unit": 0.0, "site_moments_μB": {"Cu1": 0.58, "Cu2": -0.58}, "spin_polarisation_at_fermi_level_percent": 0, "with_spin_orbit": {"sizes_of_spin_moments_μB": {"Cu": 0.58}}, "without_it_on_the_same_k_points": {"sizes_of_spin_moments_μB": {"Cu": 0.58}}, "list_of_orders": [{"order": "spins opposed in all of the Cu1–Cu2 pairs at 3.78 Å, none of the Cu1–Cu1 pairs at 5.31 Å and all at 12.32 Å", "energy_meV_per_magnetic_atom": -182}, {"order": "the ground state's order (spins opposed in all of the Cu1–Cu2 pairs at 3.78 Å, none of the Cu1–Cu1 pairs at 5.31 Å and none at 12.32 Å)", "energy_meV_per_magnetic_atom": -182}, {"order": "spins opposed in half of the Cu1–Cu2 pairs at 3.78 Å, none of the Cu1–Cu1 pairs at 5.31 Å and all at 12.32 Å", "energy_meV_per_magnetic_atom": -106}, {"order": "parallel spins (0.4 μB on Cu)", "energy_meV_per_magnetic_atom": 0}]}, "ground_state": {"method": "r²SCAN+U+rVV10", "program": "dft", "energy_above_hull_meV_per_atom": 64}, "notes_on_the_results": {"notes": ["Another order lies about as low in the rougher runs, and the net moment is small, so the kind of order isn't decided.", "By their coarse meshes of k-points, the list's energies can be several meV off.", "Its opposed Cu moments are equal, as in an antiferromagnet, and it counts as ferrimagnetic only because no symmetry relates their sites. Spins are opposed in all of the Cu1–Cu2 pairs at 3.77 Å and in none of the Cu1–Cu1 pairs at 5.31 Å. The pairs that O bridges at over 140° are Cu–O–Cu at 3.77 Å (172 to 175°), all opposed.", "This is the lowest state found from 17 collinear starts. The list's distances and energies, per Cu, are from rougher runs with fewer k-points, on the structure relaxed from parallel spins. With the two compared states relaxed and with the full k-points, this state lies 183 meV per Cu below parallel spins. The list leaves out further states, from −105 up.", "The electrons with a U may settle in several states, and this is the lowest that a search found in this cell.", "The crystal comes out as a metal with its U, which suits insulators: a U favours moments, and an order of charges or orbitals that would open a gap can be missed."]}}